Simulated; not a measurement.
{"formula": "La3AlO6", "space_group": "Cmc2_1", "property": "point defect", "of": {"defect": "La vacancy", "site": ["La", "8b", 0.1929, 0.3924, 0.0357]}, "method": {"name": "r²SCAN supercell at one k-point, searched from several starting structures in PBEsol, corrected for its size, and set against HSE06's band edges", "program": "VASP 6.6.1, with our DFT code for the band edges and the permittivity, and pydefect 0.10.1 for the correction", "known_error": "This sort of defect wasn't checked systematically, but donors' levels deeper than 0.1 eV were 0.4 eV from measured ones on average, and anion vacancies' 0.6 eV; formation energies were 0.5 eV off for Schottky and Frenkel pairs, nearly all in halides, and a like calculation of neutral oxygen vacancies was 0.8 eV off."}, "notes": ["Only the nearest neighbours are listed, so longer bonds may be left out.", "The remaining notes are on the crystal's structure and ground state.", "The gap in r²SCAN is typically 20 to 30% too narrow, by our tests."], "caution": "Some of these results are doubtful; see the notes after them.", "values": {"stable_charges": null, "transition_levels": null, "formation_energy_with_fermi_level_at_valence_band_top_eV": null, "formation_energy_with_fermi_level_in_mid_gap_eV": null}, "structure": {"cell": {"a": 9.367, "b": 11.782, "c": 5.637}, "sites": [["La", "4a", 0, 0.1062, 0], ["La", "8b", 0.1929, 0.3924, 0.0357], ["Al", "4a", 0, 0.307, 0.5763], ["O", "4a", 0, 0.2875, 0.2642], ["O", "4a", 0, 0.4487, 0.6876], ["O", "8b", 0.147, 0.2418, 0.726], ["O", "8b", 0.159, 0.0107, 0.2715]], "relaxed_in": "r²SCAN", "starting_structure": "a calculated one from the Materials Project"}, "ground_state": {"method": "r²SCAN", "program": "our DFT code", "energy_above_hull_meV_per_atom": 23, "magnetic_order": "none"}, "notes_on_the_results": {"notes": ["Charges from +3 to −3 were calculated, in a supercell of 80 atoms whose images lie 10.9 Å apart. There, at one mean-value k-point, away from Γ, VASP relaxed 71 defect structures with PBEsol, and then, with r²SCAN, the best at each charge that the defect held. A relaxation stops, often at its first step in the second functional, once it is predicted to gain under 4 meV more in the first or 8 meV in the second, and that gain is counted. One that runs out of steps may have up to 50 meV left. The size correction (after Kumagai and Oba) uses a static permittivity of 16.1 to 18.8 by axis. Of two sites it is on the one that is lowest at a charge of −3, by 0.43 eV in PBEsol. Its other charges were started only there, and on another site its levels may differ.", "The band edges are HSE06's, by our DFT code, 5.8 eV apart. Aligned by the mean electrostatic potential, HSE06's valence-band top lies 0.68 eV below r²SCAN's, and its conduction-band bottom 0.38 eV above r²SCAN's, whose gap is 4.73 eV with the supercell's settings. Unless it is said below, a deep level stays put while those edges move, so its depth changes by that edge's shift.", "The defect's levels aren't settled, since at a charge of +3 and +2 a run didn't finish or didn't settle.", "The study goes on without counting those runs of the defect, so none of the numbers below is settled. That leaves no calculated state at a charge of +2, though one there may be stable. It may lie far lower, so any formation energy below may be far too high, and any charge beyond those that were calculated is a guess. As the Fermi level rises through the gap, the defect's charge goes from +3 to +1, then 0, then −1, then −3. (+3/+1) isn't settled: at a charge of +2, a state that holds its electron may be missing. Whatever that state's energy, the charges +3 and +1 cross 0.40 eV above the valence-band top and 5.40 eV below the conduction-band bottom. The charge of +1 may not be stable at all, since the state at a charge of +2 may lie lower. (+1/0) lies 1.09 eV above the valence-band top and 4.71 eV below the conduction-band bottom. (0/−1) lies 1.64 eV above the valence-band top and 4.16 eV below the conduction-band bottom. (−1/−3) lies 1.65 eV above the valence-band top and 4.15 eV below the conduction-band bottom. It takes more than one electron at once (negative U), and there the charge −2 lies 0.20 eV higher.", "At a charge of −3, its 7 nearest O (at first 2.33 to 2.75 Å away) move about 0.25 Å outwards. At a charge of −1, one O atom nearby moves 2.0 Å, and then has 1 O at 1.52 Å. At a charge of 0, with one unpaired electron and 91% of the atoms' spin on two O, one O atom nearby moves 1.0 Å towards the site, and then has 1 O at 1.34 Å, while one other O atom moves 0.6 Å towards the site. At a charge of +1, one O atom nearby moves 2.2 Å, into the empty site, and then has 2 O at 1.47 Å. At a charge of +3, one O atom nearby moves 2.2 Å, into the empty site, and then has 2 O at 1.47 Å, while one other O atom moves 1.6 Å, and 5 atoms have between them formed 3 O–O bonds of 1.46 to 1.56 Å.", "Formation energy, not settled: 1.28 eV with the Fermi level in mid-gap (3.13 eV at the valence-band top and −7.42 eV at the conduction-band bottom), under the conditions of growth that favour the defect most, with a chemical potential, counted from the element at 0 K, of −7.56 eV for La, in equilibrium with O₂ gas at 1000 K and 1 bar and solid La₂O₃ from the Materials Project. Under the conditions that favour it least, it costs 6.80 eV more. Where the energy is below zero, the defect would form until it had moved the Fermi level. These energies put the crystal 23 meV per atom above its competing phases of other formulas, which is within the functional's error, so it is taken as level with them, which narrows the chemical potentials' range or fixes them.", "At a charge of −1 the defect can capture an electron from the conduction-band bottom, which frees 3.95 eV. Its luminescence isn't settled, since its levels aren't, so these numbers are only for information. The atoms then rearrange, by 11.2 amu^½ Å in mass-weighted distance, and give 3.94 eV to phonons, so the emission peaks at 0.01 eV. Of that relaxation, 0.26 eV is the correction for the cell's size, mostly for the ions' polarisation beyond it. The motion and its forces are only those within the cell. An atom moves by 1.5 Å or more, so that distance is too long if a like site lies nearer. By the forces that set off that motion, the phonons' mean energy is 20 meV, and so the Huang–Rhys factor is 194. That makes the band 0.67 eV wide at half its height in the cold, and 1.09 eV at 300 K. The two states' parabolas cross 0.00 eV up, which is the classical barrier to capture without light. Any error in HSE06's gap passes into these energies. This capture is at the level (−1/−2), 1.85 eV above the valence-band top and 3.95 eV below the conduction-band bottom. That isn't among the levels above, since the state at a charge of −2 misses being stable by 0.20 eV where it comes nearest. In that state, with one unpaired electron and 86% of the atoms' spin on two O, its 7 nearest O (at first 2.33 to 2.75 Å away) move by up to 0.3 Å outwards.", "At a charge of +3, +1, 0 and −1 at least one starting structure didn't settle, or rearranged the whole cell, and is left out. At a charge of −1 or above, the vacancy's holes can bond the anions around it in many ways. So further starting structures brought those anions together, or moved one towards the empty site. The most promising new structures, if any, were also relaxed in r²SCAN, and count where it finds them clearly lower. A still lower one isn't ruled out. Much of the conduction-band bottom lies on La, whose 4f levels r²SCAN misplaces, so the defect's levels are less sure than usual.", "These further numbers aren't settled. With a calculated band mass of 1.3 free-electron masses, a hydrogen-like model would bind the electron at a charge of +2 by roughly 0.54 eV, though it doesn't hold for so tight an orbit."]}, "run_times": {"this_property": ["Our DFT code, r²SCAN single point (20 atoms, 32 k-points): 15 s on 4 vCPUs (AMD EPYC).", "Our DFT code, HSE06 single point (20 atoms, 16 k-points): 80 s on 16 vCPUs (AMD EPYC).", "Our DFT code, r²SCAN single point with band energies (20 atoms, 54 k-points, bands at 4 k-points): 22 s on 4 vCPUs (AMD EPYC).", "Our DFT code, r²SCAN DFPT Γ-point phonons, permittivity and Born charges with their ground state (20 atoms, 32 k-points, further k-points of its own for the field's response): 48 s on 16 vCPUs (AMD EPYC).", "pydefect, finite-size charge corrections, 76 runs: 2 to 5 s each on 4 vCPUs, summing to 3.3 min.", "Its runs, timed or not, include those on the perfect crystal, and any on an element, but not those behind its hull of competing phases."]}}